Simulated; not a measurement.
{"material": "amorphous Si₁O₀.₄₄N₁.₀₄ on Si₃Ge", "family": "amorphous insulators on silicon, germanium and other cubic channels", "design": {"channel": "Si3Ge", "host": "Si", "guest": null, "share": 0.1, "nitrogen": 0.7}, "what": "one periodic stack of amorphous Si₁O₀.₄₄N₁.₀₄ and Si₃Ge(001), with two interfaces", "formula": "Ge24N70O31Si124", "method": "A stack is periodic, with two abrupt interfaces on Si₃Ge(001), and has no native oxide, interlayer, hydrogen or fixed charge. The insulator has just enough extra anions to take the electrons of the faces' cut bonds. The channel is an unstrained, ordered cell of eight atoms, and not a random alloy. The insulator was melted and quenched between the faces by the learned potential PET-MAD, with every mass set to 25 u, under restraints that keep the channel whole, its back bonds free of anions, the anions apart and the film unpolarised. Then r²SCAN relaxed it for up to about eight steps at one k-point, with the channel's inner planes held, and lined up the two sides by the potentials at their atoms. The insulator's edges are medians over 5 cells of the glass alone, which PET-MAD quenched and r²SCAN relaxed. They are from PBE0 with 1/ε∞ of exact exchange, in one snapshot of PET-MAD's zero-point and 300 K vibrations. The channel's edges are HSE06's at r²SCAN's lattice, with the valence edge raised as spin–orbit coupling raises r²SCAN's. The code is our DFT code, but for the channel's lattice and spin–orbit shift and the glass's ε∞, which are VASP's.", "check_against_measurements": {"summary": "This method failed its check, against internal photoemission from one group on 12 channels and photoemission from seven groups on silicon. Between channels, a change in the insulator's conduction edge over the channel's valence edge was 0.68 eV off (root mean square), where 0.5 was allowed and predicting no change gives 0.70. A change of insulator was 0.69 eV off for electrons, against 0.64, and 0.87 for holes, against 0.92. Without silica, both were about twice as far off as predicting no change. Against internal photoemission, the conduction edges of insulators other than silica lay 0.5 eV too low on silicon, on average, and 0.5 eV too high on germanium. Barriers for holes were 0.7 eV too high on average, and Al₂O₃'s and HfO₂'s on silicon 0.9 to 2.3 eV too high. Nine of the alloy channels weren't compared, SiGe among them. The channel's gap, which the barrier for electrons subtracts, is unchecked, as are the density, the permittivity and the bonds.", "properties": {}}, "caveats": ["The potential feels no long-range field, and it sets where the ions near the interface end up, and so the interface's dipole. Melting eight pairs again in r²SCAN moved their mean barriers by up to 0.7 eV, and the standard errors leave that out.", "A stack has a gap if r²SCAN gives it over 0.3 eV at its one k-point. The others are averaged in, and the mean is unsound if they are the majority.", "By our own rule, a cell is partly crystallised if its cations' strongest Bragg peak is over half a perfect crystal's. Glassy ones have 0.15 to 0.4 of it, and some lie between.", "The hybrid's gaps of these glasses can miss those of real films by about 2 eV either way. Silica's is 9.9 eV against a measured 8.9 (Afanas'ev and Stesmans, 2000)."], "against_photoemission": "This very pair wasn't compared. In the check's Si₀.₅₇Hf₀.₄₃O₁.₂₆N₀.₄₉ on Si, the insulator's conduction edge over the channel's valence edge is 0.38 eV above one group's measured value, and the barrier for holes is 0.60 eV above one group's measured value. Nitrogen moves the valence edge, and this design may miss by another amount.", "this_stack": {"electron_barrier_ev": null, "hole_barrier_ev": null, "r2scan_gap_at_one_k_point_ev": 0.163}, "mean_of_all_stacks": {"electron_barrier_ev": null, "hole_barrier_ev": null, "percent_with_a_gap": 30.0}, "partly_crystallised": false, "strongest_bragg_peak_of_the_cations": 0.176, "mean_atom_of_the_channel_faces": {"bonds_to_insulator_anions": 1.938, "bonds_to_insulator_cations": 0.25, "bonds_along_the_face": 0.125, "share_with_under_four_bonds": 0.125}, "largest_force_left_ev_angstrom": 0.605, "quench_ps": 13.8, "structure_from_learned_potential": {"lattice_angstrom": [[10.99, 0.0, 0.0], [0.0, 10.99, 0.0], [0.0, 0.0, 32.232]], "sites_fractional": [["Si", 0.0361, 0.0748, 0.427], ["Si", 0.2374, 0.1542, 0.4415], ["Si", 0.0085, 0.5089, 0.4311], ["Si", 0.2848, 0.8013, 0.4313], ["Si", 0.501, 0.9952, 0.41], ["Si", 0.7154, 0.2072, 0.4305], ["Si", 0.5299, 0.5545, 0.4374], ["Si", 0.7466, 0.7389, 0.432], ["Ge", 0.149, 0.3974, 0.389], ["Si", 0.3644, 0.1297, 0.3804], ["Ge", 0.0937, 0.8902, 0.3893], ["Si", 0.3837, 0.6462, 0.3888], ["Ge", 0.6219, 0.384, 0.3935], ["Si", 0.8783, 0.1466, 0.3853], ["Ge", 0.6422, 0.8637, 0.3806], ["Si", 0.8693, 0.6196, 0.3877], ["Si", 0.0082, 0.2631, 0.3425], ["Ge", 0.2455, 0.9947, 0.3409], ["Si", 0.992, 0.7449, 0.3435], ["Ge", 0.2625, 0.5176, 0.3414], ["Si", 0.4994, 0.2591, 0.3436], ["Ge", 0.7616, 0.0066, 0.3413], ["Si", 0.5037, 0.7528, 0.34], ["Ge", 0.7491, 0.4932, 0.3429], ["Si", 0.1236, 0.1264, 0.2984], ["Si", 0.3764, 0.3736, 0.2984], ["Si", 0.1236, 0.6264, 0.2984], ["Si", 0.3764, 0.8736, 0.2984], ["Si", 0.6236, 0.1264, 0.2984], ["Si", 0.8764, 0.3736, 0.2984], ["Si", 0.6236, 0.6264, 0.2984], ["Si", 0.8764, 0.8736, 0.2984], ["Si", 0.9986, 0.0014, 0.2567], ["Si", 0.2514, 0.2486, 0.2567], ["Si", 0.9986, 0.5014, 0.2567], ["Si", 0.2514, 0.7486, 0.2567], ["Si", 0.4986, 0.0014, 0.2567], ["Si", 0.7514, 0.2486, 0.2567], ["Si", 0.4986, 0.5014, 0.2567], ["Si", 0.7514, 0.7486, 0.2567], ["Ge", 0.1236, 0.3736, 0.214], ["Si", 0.3764, 0.1264, 0.214], ["Ge", 0.1236, 0.8736, 0.214], ["Si", 0.3764, 0.6264, 0.214], ["Ge", 0.6236, 0.3736, 0.214], ["Si", 0.8764, 0.1264, 0.214], ["Ge", 0.6236, 0.8736, 0.214], ["Si", 0.8764, 0.6264, 0.214], ["Si", 0.9986, 0.2486, 0.1705], ["Ge", 0.2514, 0.0014, 0.1705], ["Si", 0.9986, 0.7486, 0.1705], ["Ge", 0.2514, 0.5014, 0.1705], ["Si", 0.4986, 0.2486, 0.1705], ["Ge", 0.7514, 0.0014, 0.1705], ["Si", 0.4986, 0.7486, 0.1705], ["Ge", 0.7514, 0.5014, 0.1705], ["Si", 0.1236, 0.1264, 0.1279], ["Si", 0.3764, 0.3736, 0.1279], ["Si", 0.1236, 0.6264, 0.1279], ["Si", 0.3764, 0.8736, 0.1279], ["Si", 0.6236, 0.1264, 0.1279], ["Si", 0.8764, 0.3736, 0.1279], ["Si", 0.6236, 0.6264, 0.1279], ["Si", 0.8764, 0.8736, 0.1279], ["Si", 0.9983, 0.9954, 0.0843], ["Si", 0.2568, 0.2443, 0.0866], ["Si", 0.9984, 0.5007, 0.0822], ["Si", 0.2523, 0.7462, 0.0891], ["Si", 0.4959, 0.0089, 0.0866], ["Si", 0.747, 0.2494, 0.0849], ["Si", 0.4955, 0.5028, 0.0893], ["Si", 0.7604, 0.7449, 0.085], ["Ge", 0.1295, 0.3602, 0.044], ["Si", 0.3848, 0.1376, 0.0402], ["Ge", 0.1298, 0.859, 0.0448], ["Si", 0.3731, 0.6234, 0.0477], ["Ge", 0.6151, 0.3837, 0.0463], ["Si", 0.8629, 0.1153, 0.0421], ["Ge", 0.6162, 0.8692, 0.0491], ["Si", 0.8823, 0.6327, 0.0349], ["Si", 0.006, 0.2238, 0.0048], ["Ge", 0.2835, 0.9711, 0.0059], ["Si", 0.0425, 0.729, 0.9921], ["Ge", 0.2586, 0.4959, 0.0021], ["Si", 0.4843, 0.2915, 0.9968], ["Ge", 0.7245, 0.9859, 0.9989], ["Si", 0.4968, 0.7443, 0.0073], ["Ge", 0.7088, 0.5313, 0.9995], ["Si", 0.4702, 0.3044, 0.8598], ["Si", 0.7589, 0.2167, 0.6681], ["Si", 0.7918, 0.0245, 0.5955], ["Si", 0.3848, 0.3077, 0.5912], ["Si", 0.6669, 0.307, 0.9311], ["N", 0.2979, 0.2232, 0.5582], ["N", 0.0397, 0.8111, 0.6776], ["N", 0.9216, 0.9698, 0.7521], ["N", 0.3507, 0.3724, 0.8826], ["Si", 0.9198, 0.8433, 0.6432], ["N", 0.7356, 0.9013, 0.5757], ["O", 0.2729, 0.7738, 0.9174], ["N", 0.9634, 0.8777, 0.5303], ["Si", 0.7685, 0.5664, 0.7276], ["Si", 0.8734, 0.3813, 0.9362], ["N", 0.5625, 0.3589, 0.8986], ["N", 0.5313, 0.6562, 0.5478], ["N", 0.3544, 0.0978, 0.7758], ["Si", 0.9557, 0.11, 0.7854], ["Si", 0.4435, 0.7803, 0.5539], ["N", 0.0005, 0.854, 0.9593], ["O", 0.1408, 0.6135, 0.6231], ["Si", 0.6655, 0.4877, 0.6394], ["O", 0.1708, 0.9415, 0.7378], ["N", 0.7501, 0.8821, 0.8097], ["Si", 0.1462, 0.2431, 0.5672], ["O", 0.8515, 0.6694, 0.8281], ["Si", 0.3008, 0.4148, 0.4475], ["N", 0.4928, 0.1582, 0.7132], ["Si", 0.4818, 0.1578, 0.8032], ["N", 0.1166, 0.1989, 0.6187], ["Si", 0.5264, 0.6114, 0.6801], ["Si", 0.6237, 0.9121, 0.9041], ["O", 0.771, 0.6991, 0.5296], ["Si", 0.3082, 0.6502, 0.8925], ["N", 0.8574, 0.1081, 0.8286], ["N", 0.8614, 0.1125, 0.556], ["N", 0.0245, 0.4889, 0.4799], ["O", 0.9464, 0.4874, 0.6346], ["N", 0.6692, 0.9407, 0.7277], ["Si", 0.2457, 0.7418, 0.8164], ["Si", 0.5222, 0.398, 0.5116], ["Si", 0.7933, 0.2364, 0.5322], ["Si", 0.5159, 0.6591, 0.8618], ["O", 0.2393, 0.2923, 0.7553], ["N", 0.4, 0.8509, 0.9853], ["Si", 0.1572, 0.7056, 0.6633], ["N", 0.9117, 0.2448, 0.6626], ["Si", 0.6265, 0.2314, 0.6091], ["O", 0.9467, 0.5016, 0.92], ["N", 0.5366, 0.7703, 0.6773], ["Si", 0.3401, 0.2083, 0.5082], ["N", 0.8712, 0.7976, 0.4518], ["Si", 0.2234, 0.0068, 0.7815], ["O", 0.1038, 0.7216, 0.8355], ["Si", 0.6237, 0.0882, 0.7344], ["N", 0.9305, 0.9985, 0.6273], ["Si", 0.4287, 0.1324, 0.6643], ["N", 0.748, 0.4608, 0.7712], ["Si", 0.2054, 0.5015, 0.5958], ["N", 0.736, 0.4312, 0.9544], ["Si", 0.3943, 0.9517, 0.4917], ["Si", 0.9754, 0.0394, 0.5266], ["O", 0.5285, 0.0087, 0.5074], ["O", 0.9491, 0.3239, 0.9744], ["O", 0.7483, 0.5462, 0.6029], ["N", 0.2349, 0.9866, 0.9485], ["Si", 0.1999, 0.2875, 0.6545], ["N", 0.4289, 0.4742, 0.4711], ["N", 0.7319, 0.9101, 0.9477], ["O", 0.4511, 0.1561, 0.8527], ["O", 0.8975, 0.3382, 0.5303], ["N", 0.1727, 0.6043, 0.704], ["N", 0.4054, 0.8979, 0.441], ["O", 0.421, 0.9865, 0.6573], ["Si", 0.6174, 0.4504, 0.8014], ["Si", 0.8915, 0.5862, 0.6011], ["N", 0.2811, 0.3845, 0.6232], ["Si", 0.4403, 0.4428, 0.9194], ["Si", 0.8411, 0.1177, 0.8839], ["N", 0.5188, 0.5447, 0.6311], ["O", 0.0708, 0.1068, 0.983], ["Si", 0.7855, 0.8744, 0.7583], ["N", 0.2906, 0.1915, 0.6822], ["Si", 0.2009, 0.3955, 0.8764], ["N", 0.9725, 0.2714, 0.7718], ["N", 0.5234, 0.3231, 0.8085], ["N", 0.9484, 0.033, 0.9137], ["N", 0.188, 0.5552, 0.89], ["O", 0.6742, 0.2579, 0.5625], ["N", 0.8974, 0.4699, 0.7145], ["Si", 0.9866, 0.6707, 0.8087], ["N", 0.1356, 0.8201, 0.4455], ["N", 0.7094, 0.1137, 0.6302], ["Si", 0.0969, 0.6153, 0.7502], ["N", 0.6162, 0.0934, 0.7889], ["N", 0.1424, 0.335, 0.8357], ["N", 0.3498, 0.841, 0.5221], ["N", 0.3985, 0.4054, 0.9712], ["N", 0.2403, 0.6427, 0.7753], ["Si", 0.4648, 0.5525, 0.5816], ["N", 0.6735, 0.5575, 0.6867], ["N", 0.6814, 0.3353, 0.6448], ["N", 0.0152, 0.7449, 0.7605], ["O", 0.5976, 0.6525, 0.9855], ["Si", 0.9858, 0.862, 0.476], ["N", 0.6543, 0.4676, 0.5077], ["O", 0.0837, 0.1406, 0.5379], ["N", 0.4903, 0.2461, 0.5022], ["O", 0.1351, 0.3688, 0.9239], ["O", 0.4777, 0.9314, 0.9132], ["Si", 0.9072, 0.4142, 0.7657], ["N", 0.1101, 0.1043, 0.7952], ["Si", 0.5852, 0.1324, 0.4868], ["N", 0.302, 0.0756, 0.4842], ["N", 0.0086, 0.5286, 0.7843], ["N", 0.4486, 0.5953, 0.9089], ["Si", 0.9845, 0.1384, 0.6339], ["O", 0.9466, 0.5597, 0.5559], ["N", 0.6295, 0.664, 0.4601], ["Si", 0.3508, 0.885, 0.9359], ["Si", 0.8398, 0.8059, 0.5574], ["Si", 0.0376, 0.8743, 0.7313], ["Si", 0.0752, 0.9992, 0.9473], ["Si", 0.7662, 0.7761, 0.8487], ["Si", 0.4215, 0.8414, 0.6501], ["Si", 0.7195, 0.0303, 0.8239], ["O", 0.8615, 0.8128, 0.8859], ["Si", 0.3084, 0.6048, 0.7312], ["N", 0.7309, 0.1954, 0.4854], ["N", 0.587, 0.5673, 0.8294], ["Si", 0.1286, 0.2653, 0.7918], ["O", 0.7849, 0.8414, 0.6636], ["N", 0.4415, 0.5628, 0.7192], ["N", 0.9882, 0.0217, 0.4735], ["N", 0.697, 0.0321, 0.8774], ["O", 0.2563, 0.8889, 0.8095], ["O", 0.1056, 0.3663, 0.6819], ["Si", 0.6765, 0.8154, 0.696], ["O", 0.3181, 0.5863, 0.5778], ["N", 0.3657, 0.7031, 0.8467], ["O", 0.2898, 0.7774, 0.6615], ["N", 0.8054, 0.2562, 0.9092], ["O", 0.7314, 0.1785, 0.7157], ["Si", 0.88, 0.8937, 0.9268], ["N", 0.5938, 0.1019, 0.4346], ["N", 0.2542, 0.2885, 0.4722], ["N", 0.4682, 0.4083, 0.5626], ["N", 0.1192, 0.4035, 0.5616], ["Si", 0.6551, 0.6188, 0.5134], ["Si", 0.0941, 0.514, 0.9294], ["Si", 0.9978, 0.4483, 0.5289], ["N", 0.9112, 0.7403, 0.6033], ["Si", 0.3386, 0.1967, 0.7334], ["N", 0.7573, 0.7288, 0.7351], ["O", 0.4408, 0.8195, 0.6013], ["N", 0.4745, 0.2101, 0.6198], ["Si", 0.9626, 0.3975, 0.6736], ["N", 0.1252, 0.5959, 0.9744], ["N", 0.6268, 0.7748, 0.8749], ["O", 0.5884, 0.2247, 0.9659]]}, "structure_after_r2scan": {"lattice_angstrom": [[10.99, 0.0, 0.0], [0.0, 10.99, 0.0], [0.0, 0.0, 32.232]], "sites_fractional": [["Si", 0.0364, 0.0629, 0.4246], ["Si", 0.2346, 0.1382, 0.4398], ["Si", 0.003, 0.5141, 0.4278], ["Si", 0.2935, 0.7821, 0.4474], ["Si", 0.4968, 0.9919, 0.4075], ["Si", 0.7135, 0.1983, 0.429], ["Si", 0.5432, 0.5359, 0.4433], ["Si", 0.7478, 0.7438, 0.4291], ["Ge", 0.1412, 0.4081, 0.3849], ["Si", 0.3601, 0.1247, 0.3786], ["Ge", 0.0978, 0.8787, 0.3903], ["Si", 0.3937, 0.6406, 0.3938], ["Ge", 0.6208, 0.3765, 0.3935], ["Si", 0.8796, 0.1409, 0.3848], ["Ge", 0.6413, 0.8661, 0.3787], ["Si", 0.8601, 0.6195, 0.3854], ["Si", 0.0065, 0.261, 0.3423], ["Ge", 0.2403, 0.9879, 0.3403], ["Si", 0.9918, 0.7428, 0.3432], ["Ge", 0.2715, 0.5252, 0.3412], ["Si", 0.4963, 0.2566, 0.3434], ["Ge", 0.7616, 0.0074, 0.3397], ["Si", 0.5004, 0.7495, 0.3406], ["Ge", 0.7456, 0.4888, 0.3416], ["Si", 0.1236, 0.1264, 0.2984], ["Si", 0.3764, 0.3736, 0.2984], ["Si", 0.1236, 0.6264, 0.2984], ["Si", 0.3764, 0.8736, 0.2984], ["Si", 0.6236, 0.1264, 0.2984], ["Si", 0.8764, 0.3736, 0.2984], ["Si", 0.6236, 0.6264, 0.2984], ["Si", 0.8764, 0.8736, 0.2984], ["Si", 0.9986, 0.0014, 0.2567], ["Si", 0.2514, 0.2486, 0.2567], ["Si", 0.9986, 0.5014, 0.2567], ["Si", 0.2514, 0.7486, 0.2567], ["Si", 0.4986, 0.0014, 0.2567], ["Si", 0.7514, 0.2486, 0.2567], ["Si", 0.4986, 0.5014, 0.2567], ["Si", 0.7514, 0.7486, 0.2567], ["Ge", 0.1236, 0.3736, 0.214], ["Si", 0.3764, 0.1264, 0.214], ["Ge", 0.1236, 0.8736, 0.214], ["Si", 0.3764, 0.6264, 0.214], ["Ge", 0.6236, 0.3736, 0.214], ["Si", 0.8764, 0.1264, 0.214], ["Ge", 0.6236, 0.8736, 0.214], ["Si", 0.8764, 0.6264, 0.214], ["Si", 0.9986, 0.2486, 0.1705], ["Ge", 0.2514, 0.0014, 0.1705], ["Si", 0.9986, 0.7486, 0.1705], ["Ge", 0.2514, 0.5014, 0.1705], ["Si", 0.4986, 0.2486, 0.1705], ["Ge", 0.7514, 0.0014, 0.1705], ["Si", 0.4986, 0.7486, 0.1705], ["Ge", 0.7514, 0.5014, 0.1705], ["Si", 0.1236, 0.1264, 0.1279], ["Si", 0.3764, 0.3736, 0.1279], ["Si", 0.1236, 0.6264, 0.1279], ["Si", 0.3764, 0.8736, 0.1279], ["Si", 0.6236, 0.1264, 0.1279], ["Si", 0.8764, 0.3736, 0.1279], ["Si", 0.6236, 0.6264, 0.1279], ["Si", 0.8764, 0.8736, 0.1279], ["Si", 0.9981, 0.9937, 0.0839], ["Si", 0.2562, 0.2447, 0.0861], ["Si", 0.9983, 0.5004, 0.0815], ["Si", 0.2515, 0.7466, 0.0884], ["Si", 0.4965, 0.0097, 0.086], ["Si", 0.7458, 0.2495, 0.0847], ["Si", 0.4955, 0.5019, 0.0887], ["Si", 0.7612, 0.7457, 0.0844], ["Ge", 0.128, 0.3593, 0.0427], ["Si", 0.383, 0.1368, 0.0388], ["Ge", 0.1281, 0.858, 0.0428], ["Si", 0.371, 0.6216, 0.0469], ["Ge", 0.6143, 0.3826, 0.0448], ["Si", 0.8631, 0.1151, 0.0416], ["Ge", 0.6129, 0.8661, 0.0487], ["Si", 0.8812, 0.6315, 0.0335], ["Si", 0.003, 0.2242, 0.0031], ["Ge", 0.2828, 0.9693, 0.0046], ["Si", 0.0421, 0.7263, 0.9902], ["Ge", 0.2581, 0.4939, 0.0006], ["Si", 0.4824, 0.2913, 0.9953], ["Ge", 0.7288, 0.9754, 0.9983], ["Si", 0.494, 0.742, 0.0062], ["Ge", 0.7061, 0.5318, 0.9979], ["Si", 0.4686, 0.3028, 0.8576], ["Si", 0.7599, 0.2144, 0.666], ["Si", 0.7941, 0.0236, 0.593], ["Si", 0.3848, 0.3073, 0.588], ["Si", 0.6651, 0.3071, 0.9293], ["N", 0.2957, 0.2218, 0.5562], ["N", 0.0403, 0.812, 0.6742], ["N", 0.9181, 0.9708, 0.7493], ["N", 0.3493, 0.3708, 0.88], ["Si", 0.9211, 0.8432, 0.6399], ["N", 0.7364, 0.9006, 0.5735], ["O", 0.272, 0.7724, 0.9154], ["N", 0.9634, 0.876, 0.529], ["Si", 0.7661, 0.5671, 0.7245], ["Si", 0.8716, 0.3811, 0.9344], ["N", 0.5606, 0.3566, 0.8963], ["N", 0.5268, 0.6555, 0.5441], ["N", 0.3531, 0.0986, 0.7726], ["Si", 0.9533, 0.1105, 0.7828], ["Si", 0.3974, 0.7398, 0.5487], ["N", 0.999, 0.8521, 0.9573], ["O", 0.1458, 0.6181, 0.6179], ["Si", 0.6675, 0.4849, 0.637], ["O", 0.1686, 0.9456, 0.7345], ["N", 0.7477, 0.8815, 0.8068], ["Si", 0.1445, 0.2439, 0.5647], ["O", 0.8506, 0.6702, 0.8247], ["Si", 0.2792, 0.4028, 0.4465], ["N", 0.4895, 0.1514, 0.7094], ["Si", 0.4804, 0.1583, 0.8004], ["N", 0.1154, 0.2047, 0.616], ["Si", 0.5274, 0.6165, 0.675], ["Si", 0.622, 0.9103, 0.902], ["O", 0.7677, 0.6951, 0.5281], ["Si", 0.3064, 0.65, 0.89], ["N", 0.855, 0.1078, 0.8262], ["N", 0.8611, 0.1125, 0.5534], ["N", 0.0374, 0.4847, 0.4757], ["O", 0.9484, 0.4864, 0.6308], ["N", 0.665, 0.9384, 0.7241], ["Si", 0.2452, 0.7422, 0.8137], ["Si", 0.5032, 0.3909, 0.5065], ["Si", 0.7939, 0.2348, 0.5295], ["Si", 0.514, 0.6587, 0.8594], ["O", 0.2361, 0.2896, 0.7508], ["N", 0.3992, 0.8503, 0.9836], ["Si", 0.1576, 0.7084, 0.6596], ["N", 0.9123, 0.2441, 0.6605], ["Si", 0.6296, 0.2325, 0.6065], ["O", 0.9445, 0.4999, 0.9167], ["N", 0.538, 0.7741, 0.6668], ["Si", 0.3332, 0.1972, 0.5064], ["N", 0.8727, 0.797, 0.4507], ["Si", 0.2217, 0.0079, 0.7787], ["O", 0.103, 0.7216, 0.8323], ["Si", 0.6203, 0.0851, 0.7315], ["N", 0.9337, 0.9983, 0.6239], ["Si", 0.4284, 0.1328, 0.6599], ["N", 0.7465, 0.4621, 0.7682], ["Si", 0.205, 0.5052, 0.5909], ["N", 0.7343, 0.4311, 0.9525], ["Si", 0.3975, 0.9444, 0.488], ["Si", 0.9751, 0.0374, 0.5246], ["O", 0.5241, 0.9999, 0.5079], ["O", 0.9489, 0.3262, 0.9726], ["O", 0.748, 0.5383, 0.5987], ["N", 0.2331, 0.9848, 0.947], ["Si", 0.2003, 0.2941, 0.651], ["N", 0.4078, 0.4628, 0.4683], ["N", 0.7321, 0.9105, 0.9454], ["O", 0.4494, 0.1548, 0.8498], ["O", 0.8959, 0.3394, 0.5242], ["N", 0.1733, 0.6081, 0.7003], ["N", 0.4064, 0.8957, 0.4381], ["O", 0.4195, 0.9887, 0.6486], ["Si", 0.6165, 0.4506, 0.7991], ["Si", 0.8906, 0.5832, 0.5973], ["N", 0.2823, 0.3912, 0.6186], ["Si", 0.4382, 0.4412, 0.9172], ["Si", 0.8398, 0.1163, 0.8818], ["N", 0.5201, 0.5396, 0.6275], ["O", 0.0667, 0.1087, 0.9802], ["Si", 0.7817, 0.8731, 0.7552], ["N", 0.2923, 0.1965, 0.6777], ["Si", 0.2, 0.3956, 0.8731], ["N", 0.9704, 0.272, 0.7689], ["N", 0.5224, 0.3226, 0.806], ["N", 0.9484, 0.03, 0.9108], ["N", 0.1866, 0.5546, 0.8872], ["O", 0.6781, 0.2675, 0.5604], ["N", 0.8936, 0.4692, 0.7109], ["Si", 0.9858, 0.6717, 0.8054], ["N", 0.1371, 0.8137, 0.4464], ["N", 0.711, 0.1142, 0.627], ["Si", 0.0973, 0.6189, 0.7468], ["N", 0.6134, 0.0912, 0.7858], ["N", 0.1439, 0.339, 0.8313], ["N", 0.3408, 0.8047, 0.5056], ["N", 0.3971, 0.4047, 0.969], ["N", 0.2412, 0.6462, 0.7717], ["Si", 0.4751, 0.5475, 0.5782], ["N", 0.6736, 0.5609, 0.6826], ["N", 0.6827, 0.3336, 0.6432], ["N", 0.0144, 0.7473, 0.7571], ["O", 0.5954, 0.6526, 0.9833], ["Si", 0.9891, 0.8583, 0.4746], ["N", 0.6222, 0.4798, 0.4925], ["O", 0.0825, 0.1403, 0.5359], ["N", 0.4833, 0.2369, 0.5002], ["O", 0.1326, 0.3669, 0.9201], ["O", 0.4763, 0.9293, 0.9112], ["Si", 0.9066, 0.4158, 0.7624], ["N", 0.1079, 0.1053, 0.7923], ["Si", 0.5816, 0.1245, 0.4858], ["N", 0.2981, 0.062, 0.4842], ["N", 0.0074, 0.5311, 0.78], ["N", 0.4469, 0.5931, 0.9056], ["Si", 0.9873, 0.138, 0.6322], ["O", 0.9455, 0.558, 0.5517], ["N", 0.6279, 0.6757, 0.4571], ["Si", 0.3493, 0.8836, 0.9344], ["Si", 0.8385, 0.8043, 0.5552], ["Si", 0.0356, 0.8772, 0.7286], ["Si", 0.074, 0.9984, 0.9457], ["Si", 0.7644, 0.7753, 0.8459], ["Si", 0.4173, 0.8437, 0.6408], ["Si", 0.7172, 0.0294, 0.8215], ["O", 0.8599, 0.8104, 0.8835], ["Si", 0.3089, 0.611, 0.7275], ["N", 0.7249, 0.1932, 0.4842], ["N", 0.5859, 0.569, 0.8262], ["Si", 0.1274, 0.2656, 0.7884], ["O", 0.7868, 0.8449, 0.6604], ["N", 0.442, 0.5739, 0.7143], ["N", 0.9893, 0.0187, 0.4723], ["N", 0.6962, 0.0301, 0.8752], ["O", 0.2543, 0.8892, 0.8061], ["O", 0.1058, 0.3709, 0.6787], ["Si", 0.6746, 0.8171, 0.691], ["O", 0.3246, 0.6014, 0.5705], ["N", 0.3647, 0.7036, 0.8442], ["O", 0.2903, 0.779, 0.6568], ["N", 0.8037, 0.2551, 0.9076], ["O", 0.729, 0.175, 0.7131], ["Si", 0.88, 0.8919, 0.9241], ["N", 0.5922, 0.0934, 0.434], ["N", 0.2441, 0.2724, 0.4702], ["N", 0.4666, 0.4071, 0.5584], ["N", 0.1212, 0.4055, 0.5573], ["Si", 0.6479, 0.6305, 0.5085], ["Si", 0.0917, 0.5119, 0.9263], ["Si", 0.999, 0.4477, 0.5246], ["N", 0.9095, 0.7367, 0.6007], ["Si", 0.3365, 0.1944, 0.7296], ["N", 0.7528, 0.729, 0.7309], ["O", 0.4068, 0.8248, 0.5898], ["N", 0.477, 0.213, 0.6161], ["Si", 0.9617, 0.3978, 0.6706], ["N", 0.1223, 0.5916, 0.972], ["N", 0.6254, 0.7741, 0.8723], ["O", 0.5867, 0.2261, 0.9643]]}, "definitions": "The barrier for holes is the channel's valence edge less the insulator's, and that for electrons is the insulator's conduction edge less the channel's. By our own rule, the glass's valence edge passes over one filled level for every 20 anions, which in oxides usually puts it 0.2 to 0.7 eV under the highest, and with nitrogen can put it further. Its conduction edge passes over up to as many empty levels that are spread over fewer than ten atoms.", "notes_on_the_results": {"why_null": "Most of this design's stacks have no gap, so charge can cross their interfaces and pin the line-up. The mean barriers are left null, as are those of each stack with no gap."}, "run_times": ["r²SCAN and HSE06 on the channel's crystal in our DFT code (8 atoms): 120 s on 16 vCPUs (Intel Xeon).", "melt, quench and vibrations of the glass with PET-MAD, 6 runs (129 atoms): 2,822 to 3,154 s each on 4 vCPUs (AMD EPYC).", "r²SCAN relaxation of the glass in our DFT code, 5 runs (129 atoms): 83 to 142 s each on 16 vCPUs (AMD EPYC, Intel Xeon).", "levels of the glass in our DFT code, once with HSE06 and twice with dielectric-dependent PBE0, 5 runs (129 atoms): 141 to 441 s each on 16 vCPUs (AMD EPYC, Intel Xeon).", "r²SCAN relaxation of the glass in our DFT code, with no result: 363 s on 16 vCPUs (Intel Xeon).", "melt and quench of the insulator on the channel with PET-MAD, 10 runs (249 atoms): 1,221 to 1,538 s each on 16 vCPUs (AMD EPYC).", "r²SCAN relaxation of the stack in our DFT code, 10 runs (249 atoms): 135 to 434 s each on 16 vCPUs (AMD EPYC, Intel Xeon)."]}